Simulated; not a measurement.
{"formula": "SrIrIn5", "space_group": "P4/mmm", "property": "relaxed structure and formation energy", "method": {"name": "r²SCAN", "program": "dft", "known_error": "On alloys and other crystals with few anions or none in our tests, it missed measured formation enthalpies by 0.05 eV per atom and volumes by 1.5% on average. Its competing phases and elements may have used any of our builds. Put on one zero, their energies agreed within 0.13 meV per atom in nine of ten, but about one magnetic run in fifty ended in another state."}, "notes": ["A learned potential took the relaxation's first steps, and DFT finished it. No distortion of lower symmetry was looked for, except any that an order of spins or orbitals brings, so the crystal may be unstable against one.", "The values with spin–orbit coupling rest on a further run, with no atom moved. All the others leave it out.", "The hull is built from a list of measured and predicted phases of these elements, in the same method. Most of those were relaxed by a learned potential and then loosely by DFT, which in a few left the potential's cell as it was.", "In our tests the cohesive energies of 22 transition metals missed by 0.4 eV per atom on average, and a compound carries its elements' errors in proportion.", "The states at the Fermi level are averaged over about 0.1 eV.", "A label such as In1 counts that element's sites, in the structure's order.", "The formation energy is relative to fcc Sr (ferromagnetic in r²SCAN, unlike the real metal; the moments lower that metal by about 8 meV per Sr atom), fcc Ir and tetragonal In.", "Our list of phases has no other structure of this formula, so none was compared."], "structure": {"cell": {"a": 4.728, "c": 7.658}, "sites": [["Sr", "1a", 0, 0, 0], ["Ir", "1b", 0, 0, 0.5], ["In", "1c", 0.5, 0.5, 0], ["In", "4i", 0, 0.5, 0.3078]], "relaxed_in": "r²SCAN", "before_relaxation": {"source": "a calculated one from the Alexandria database", "space_group": "P4/mmm", "cell": {"a": 4.761, "c": 7.74}, "sites": [["Sr", "1a", 0, 0, 0], ["Ir", "1b", 0, 0, 0.5], ["In", "1c", 0.5, 0.5, 0], ["In", "4i", 0, 0.5, 0.3076]]}}, "values": {"formation_energy_eV_per_atom": -0.403, "energy_above_hull_meV_per_atom": 28, "cohesive_energy_eV_per_atom": 3.39, "band_gap_eV": 0.0, "states_at_fermi_level_per_eV_per_atom": 0.3, "unenhanced_sommerfeld_coefficient_mJ_per_K2_per_mol_of_atoms": 0.7, "density_g_per_cm3": 8.28, "volume_Å3_per_atom": 24.45, "magnetic_order": "none", "formation_energy_with_spin_orbit_eV_per_atom": -0.402, "band_gap_with_spin_orbit_eV": 0.0, "states_at_fermi_level_with_spin_orbit_per_eV_per_atom": 0.31, "dimensions_of_bonding": 3, "is_polar": false, "nearest_neighbours_Å": {"Ir–In": 2.78, "In–In": 2.94, "Sr–In": 3.34}, "neighbours": {"Sr": "12 In at 3.34 Å", "Ir": "8 In at 2.78 Å [cube]", "In1": "8 In at 3.34 Å and 4 Sr at 3.34 Å [cuboctahedron]", "In2": "2 Ir at 2.78 Å, 7 In (1 at 2.94 and 6 at 3.34 Å) and 2 Sr at 3.34 Å"}, "shortest_distances_of_other_pairs_Å": {"Sr–Ir": 3.83}, "lowest_mixture_of_other_formulas": [{"formula": "SrIr2In8", "space_group": "Pbam", "share_of_atoms": 0.786, "formation_energy_eV_per_atom": -0.379, "structure_is_from": "the Materials Project"}, {"formula": "SrIn2", "space_group": "P6_3/mmc", "share_of_atoms": 0.214, "formation_energy_eV_per_atom": -0.621, "structure_is_from": "the Materials Project"}], "energy_above_that_mixture_meV_per_atom": 28}, "notes_on_the_results": {"notes": ["The relaxed crystal is itself among the listed phases, one from Alexandria.", "No lower state came from starting with parallel or opposed spins."]}, "run_times": {"relaxation_and_ground_state": ["The learned potential PET-MAD, first guess at the structure, which DFT may not use (7 atoms): 11 s on 4 vCPUs (AMD EPYC).", "r²SCAN single point, 10 runs: from 8 s (7 atoms, 192 k-points, light settings) to 31 s (14 atoms, 128 k-points, spin-polarised, light settings) on 4 vCPUs (AMD EPYC), summing to 2.8 min.", "r²SCAN relaxation (7 atoms, 216 k-points, 5 steps): 13 s on 4 vCPUs (AMD EPYC).", "r²SCAN relaxation (7 atoms, 512 k-points, 4 steps): 9 s on 16 vCPUs (AMD EPYC).", "r²SCAN single point with band energies (7 atoms, 294 k-points, bands at 144 k-points): 21 s on 4 vCPUs (AMD EPYC).", "r²SCAN single point with density of states (7 atoms, 108 k-points, 864-point k-mesh for the density of states): 13 s on 4 vCPUs (AMD EPYC).", "r²SCAN+SOC single point with density of states (7 atoms, 108 k-points, 864-point k-mesh for the density of states): 18 s on 16 vCPUs (AMD EPYC).", "Together these used 22 vCPU-minutes."]}}